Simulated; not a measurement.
{"material": "amorphous SiO₂/largely crystalline HfO₂ with an oxide layer of 75% B and 25% Pm", "family": "dipole layers between amorphous silica and largely crystalline hafnia", "design": {"dopant": "B", "codopant": "Pm", "share": 25}, "added_cations_1e14_per_cm2": {"B": 5.44, "Pm": 1.81}, "method": "Learned potentials made this structure. NEP89 quenched the two films, and PET-MAD relaxed them, and then, with every mass set to 25 u, melted the middle of the stack at 5000 K, held it at 3200 K for 4.5 ps, cooled it to 1400 K in 9 ps and then to 100 K, and relaxed it. r²SCAN in our DFT code at 500 eV (PAW, Γ point, dipole correction) then relaxed it for up to 12 steps, towards 0.12 eV/Å. Atoms tagged 0 stayed where the potentials put them, and those tagged 2 moved as one body. The undoped stacks' and crystalline oxides' values were calculated beforehand in our DFT code, with the same PAW files. A threshold shift is the vacuum step of a blank, which is the same stack with a layer of HfO₂, less this stack's. The learned potential is poor for open 4f shells, so it melted La in place of Pm, and only the DFT relaxation tells the two apart. There Pm is trivalent, with its 4f electrons held in the core, so their levels are left out of the gap.", "check_against_measurements": "This method missed its check: for six elements, differences between mean shifts were 0.32 V off, where 0.25 was allowed and predicting no change gives 0.44. That supports a large change's direction, and not its size. The other quantities are unchecked. No measured shift was compared for B. No measured shift was compared for Pm.", "limits": "There is no silicon channel, gate metal or fixed charge, and the layer was put at the interface by hand. The potentials have no explicit long-range electrostatics. PET-MAD's energies favour large dipoles more than r²SCAN's do, so it probably exaggerates differences between layers. The slab's free faces can set its gap. The melt's height is fixed by an assumed volume for each oxide, which the added thickness mostly repeats.", "note": "This is one small glass. Its step scatters from glass to glass by 0.6 to 1.2 V, depending on the layer, so only the mean of many is a prediction. A state's shares are as our DFT code divides it among the atoms, and another division would give other shares.", "caution": "Some of these results are doubtful; see the notes after them.", "zero_of_the_shifts": "The blank only adds HfO₂ to HfO₂, which should shift nothing, yet its vacuum step lies 0.26 ± 0.05 V from that of the stack with no layer, for an unknown cause. So the zero of these shifts is unsure by about that much, and those from the blank were mostly more negative than the measured ones.", "threshold_shift_of_all_cells_V": {"mean": -0.311, "standard_error": 0.077, "cells": 128, "mean_from_the_stack_with_no_layer": -0.047}, "r2SCAN": {"vacuum_step_hafnia_less_silica_eV": -1.426, "slab_gap_eV": 4.304, "highest_filled_state_shares": {"Si": 0.02, "O": 0.95, "Hf": 0.02, "B": 0.01, "Pm": 0.01}, "lowest_empty_state_shares": {"Si": 0.0, "O": 0.43, "Hf": 0.55, "B": 0.0, "Pm": 0.02}, "threshold_shift_V": -0.666, "largest_force_left_eV_per_angstrom": 0.109, "dopants": {"B": {"effective_coordination_number": 2.95, "oxygen_bond_angstrom": 1.371, "share_of_its_oxygens_on_Si": 0.35, "share_of_its_oxygens_on_Hf": 0.53}, "Pm": {"effective_coordination_number": 6.2, "oxygen_bond_angstrom": 2.442, "share_of_its_oxygens_on_Si": 0.15, "share_of_its_oxygens_on_Hf": 0.85}}, "Si_O_Si_bridges": 43, "oxygens_on_one_Si": 10, "O_O_bonds": 0}, "structure_from_the_learned_potentials": {"cell_angstrom": [10.5, 10.5, 29.0], "elements": "Si O Si Si Si O O O O Si O O Si O O O O O Si O O Si O O Si Si O Si O Si O O O O Si O O Si O Si O O O Si Si O Si Si Si O Si O O O Si O O O O O O O O Si O O O O O Si O O O Hf Hf Hf Hf Hf Hf O Hf O Hf O O O O O Hf Hf O O O O Hf O O O Hf O O O O O Hf O O O O Hf Hf Hf Hf O O O O O O O O Hf O Hf O O O Hf O O O O Hf O O O O Hf O Hf O O Hf O O O O B O O B O B B O B B O O O O O Pm Pm", "tags": "11110110001110111110001100100110001001000111100100111100011001000011011112122121111121212221122221111212121121221211221111211221112211222222122211111111111111111111", "positions_angstrom": [[9.485, 8.328, 11.917], [9.566, 9.952, 11.874], [6.572, 7.973, 11.989], [2.686, 7.917, 9.485], [8.864, 7.868, 6.48], [9.851, 2.042, 11.947], [2.244, 7.669, 11.026], [5.533, 2.681, 6.818], [7.373, 4.471, 6.178], [2.384, 2.802, 9.033], [2.619, 8.844, 13.48], [9.343, 4.065, 10.42], [5.763, 4.993, 11.858], [10.433, 10.126, 8.709], [3.352, 9.405, 9.489], [8.689, 1.127, 9.902], [9.425, 7.815, 10.365], [1.085, 2.975, 9.97], [8.054, 7.469, 9.544], [9.747, 3.645, 5.529], [7.304, 3.575, 8.622], [9.928, 2.061, 5.909], [5.705, 6.627, 12.241], [8.089, 7.85, 12.631], [4.35, 5.27, 8.938], [6.373, 3.944, 7.328], [0.276, 7.771, 12.701], [0.784, 9.171, 7.696], [3.167, 4.187, 8.818], [1.066, 3.576, 13.884], [10.488, 4.149, 14.955], [6.188, 0.344, 5.799], [8.029, 0.079, 7.644], [1.421, 7.861, 8.382], [0.037, 3.282, 11.142], [2.064, 2.247, 7.57], [4.922, 0.519, 8.152], [5.888, 0.411, 12.17], [10.311, 8.581, 6.56], [8.949, 4.845, 6.31], [3.718, 6.763, 9.017], [2.369, 6.244, 13.231], [7.173, 4.443, 12.419], [8.494, 4.551, 9.162], [4.148, 0.323, 9.541], [1.906, 10.106, 7.013], [2.13, 1.106, 6.437], [8.873, 0.848, 11.479], [5.07, 1.144, 6.652], [5.334, 5.141, 7.669], [2.587, 9.513, 14.998], [5.905, 9.33, 12.633], [5.248, 0.367, 10.706], [7.764, 5.895, 9.652], [7.746, 10.481, 6.039], [3.649, 1.097, 5.853], [9.071, 6.394, 5.805], [5.205, 4.97, 10.309], [3.209, 1.618, 9.787], [9.815, 1.931, 7.538], [0.899, 1.515, 5.438], [3.953, 10.345, 15.318], [9.45, 4.824, 7.868], [9.256, 0.728, 8.477], [8.181, 7.773, 7.965], [7.981, 8.925, 5.599], [4.196, 5.76, 14.766], [7.421, 0.953, 12.156], [8.751, 1.072, 5.322], [1.911, 7.672, 12.616], [6.841, 8.201, 10.367], [0.756, 4.072, 12.37], [9.776, 4.025, 17.591], [6.99, 9.1, 23.249], [5.463, 0.913, 16.112], [8.74, 6.515, 22.15], [5.238, 1.264, 22.148], [3.246, 5.343, 19.386], [5.238, 6.513, 22.152], [4.51, 2.46, 16.978], [5.549, 7.267, 18.222], [1.514, 3.954, 19.04], [1.473, 7.982, 17.84], [5.868, 7.915, 16.361], [1.737, 10.394, 23.619], [8.633, 8.966, 19.66], [10.493, 5.107, 21.671], [1.518, 1.183, 19.897], [10.49, 9.102, 23.25], [1.738, 6.514, 22.155], [10.486, 10.356, 21.666], [7.574, 3.063, 17.712], [1.623, 6.305, 20.086], [3.487, 10.351, 21.664], [10.49, 3.85, 23.252], [6.99, 2.377, 21.86], [1.737, 2.7, 23.676], [1.185, 10.373, 15.014], [6.98, 10.466, 19.476], [8.762, 0.966, 19.934], [8.973, 6.611, 19.941], [8.74, 7.951, 23.677], [5.599, 8.856, 19.564], [5.238, 10.392, 23.621], [1.085, 4.294, 16.769], [10.49, 7.632, 21.86], [8.784, 3.841, 19.635], [6.464, 0.119, 17.58], [8.737, 10.393, 23.625], [2.789, 2.111, 18.503], [8.74, 1.264, 22.15], [3.49, 9.1, 23.248], [7.744, 7.759, 16.018], [1.739, 7.954, 23.678], [5.526, 1.232, 20.069], [4.003, 3.5, 19.37], [6.991, 10.35, 21.664], [3.488, 7.626, 21.863], [2.968, 5.072, 17.244], [0.076, 9.386, 17.801], [5.557, 3.191, 14.705], [4.584, 4.402, 16.22], [10.489, 2.384, 21.857], [10.439, 5.124, 19.492], [3.498, 0.215, 18.298], [6.99, 7.627, 21.861], [8.736, 5.142, 23.622], [10.482, 10.299, 19.555], [7.968, 6.022, 15.223], [1.695, 2.457, 16.904], [5.239, 2.7, 23.674], [3.485, 5.099, 21.668], [3.61, 9.456, 19.724], [1.654, 8.968, 19.724], [6.987, 5.101, 21.666], [3.488, 2.377, 21.861], [5.237, 5.141, 23.624], [3.488, 3.848, 23.252], [8.741, 2.701, 23.678], [1.736, 1.266, 22.146], [0.491, 6.234, 17.716], [5.239, 7.951, 23.675], [6.989, 3.848, 23.25], [1.739, 5.143, 23.631], [7.284, 1.074, 15.133], [5.155, 6.048, 19.958], [2.294, 8.35, 16.096], [3.056, 5.504, 14.132], [5.114, 1.516, 13.097], [3.519, 7.578, 18.535], [5.132, 2.88, 13.417], [4.714, 3.877, 12.561], [8.442, 0.332, 15.11], [8.495, 7.686, 19.245], [9.608, 1.089, 14.802], [0.486, 0.951, 14.63], [8.688, 3.532, 18.269], [1.178, 1.978, 14.001], [2.442, 4.254, 14.537], [8.458, 9.479, 15.295], [5.701, 5.301, 17.52], [7.754, 7.43, 18.084], [8.045, 3.936, 14.496], [6.314, 3.682, 19.608]]}, "structure_after_r2SCAN": {"cell_angstrom": [10.5, 10.5, 29.0], "elements": "Si O Si Si Si O O O O Si O O Si O O O O O Si O O Si O O Si Si O Si O Si O O O O Si O O Si O Si O O O Si Si O Si Si Si O Si O O O Si O O O O O O O O Si O O O O O Si O O O Hf Hf Hf Hf Hf Hf O Hf O Hf O O O O O Hf Hf O O O O Hf O O O Hf O O O O O Hf O O O O Hf Hf Hf Hf O O O O O O O O Hf O Hf O O O Hf O O O O Hf O O O O Hf O Hf O O Hf O O O O B O O B O B B O B B O O O O O Pm Pm", "tags": "11110110001110111110001100100110001001000111100100111100011001000011011112122121111121212221122221111212121121221211221111211221112211222222122211111111111111111111", "positions_angstrom": [[9.373, 8.374, 11.903], [9.491, 9.988, 11.873], [6.469, 7.982, 11.944], [2.679, 7.919, 9.462], [8.864, 7.868, 6.48], [9.836, 2.061, 11.881], [2.147, 7.684, 10.963], [5.533, 2.681, 6.818], [7.373, 4.471, 6.178], [2.384, 2.802, 9.033], [2.475, 8.921, 13.343], [9.296, 4.1, 10.414], [5.69, 4.988, 11.87], [10.433, 10.126, 8.709], [3.355, 9.402, 9.484], [8.649, 1.135, 9.881], [9.333, 7.869, 10.355], [1.018, 2.95, 9.867], [7.987, 7.483, 9.531], [9.747, 3.645, 5.529], [7.304, 3.575, 8.622], [9.928, 2.061, 5.909], [5.616, 6.633, 12.206], [7.976, 7.89, 12.606], [4.35, 5.27, 8.938], [6.373, 3.944, 7.328], [0.151, 7.791, 12.67], [0.784, 9.171, 7.696], [3.167, 4.187, 8.818], [0.899, 3.632, 13.734], [10.212, 4.224, 14.666], [6.188, 0.344, 5.799], [8.029, 0.079, 7.644], [1.421, 7.861, 8.382], [0.006, 3.286, 11.053], [2.064, 2.247, 7.57], [4.922, 0.519, 8.152], [5.843, 0.419, 12.148], [10.311, 8.581, 6.56], [8.949, 4.845, 6.31], [3.718, 6.763, 9.017], [2.193, 6.295, 13.137], [7.031, 4.426, 12.559], [8.471, 4.576, 9.146], [4.13, 0.327, 9.528], [1.906, 10.106, 7.013], [2.13, 1.106, 6.437], [8.82, 0.885, 11.462], [5.07, 1.144, 6.652], [5.334, 5.141, 7.669], [2.339, 9.597, 14.843], [5.81, 9.341, 12.602], [5.231, 0.401, 10.683], [7.722, 5.907, 9.64], [7.746, 10.481, 6.039], [3.649, 1.097, 5.853], [9.071, 6.394, 5.805], [5.211, 4.965, 10.296], [3.181, 1.61, 9.796], [9.815, 1.931, 7.538], [0.899, 1.515, 5.438], [3.667, 10.473, 15.154], [9.45, 4.824, 7.868], [9.256, 0.728, 8.477], [8.181, 7.773, 7.965], [7.981, 8.925, 5.599], [4.055, 5.774, 14.581], [7.363, 0.977, 12.128], [8.751, 1.072, 5.322], [1.772, 7.724, 12.529], [6.744, 8.201, 10.325], [0.803, 4.098, 12.2], [9.3, 4.097, 17.193], [6.485, 9.292, 22.919], [5.165, 1.147, 15.765], [8.235, 6.708, 21.82], [4.732, 1.456, 21.817], [2.793, 5.54, 19.117], [4.733, 6.705, 21.821], [4.076, 2.52, 16.785], [5.103, 7.468, 17.902], [1.039, 4.138, 18.76], [0.992, 8.1, 17.593], [5.474, 8.045, 16.052], [1.232, 10.587, 23.288], [8.164, 9.165, 19.421], [9.988, 5.299, 21.341], [1.008, 1.37, 19.6], [9.984, 9.294, 22.92], [1.233, 6.706, 21.824], [9.98, 10.548, 21.336], [7.027, 3.363, 17.294], [1.121, 6.509, 19.748], [2.982, 10.544, 21.333], [9.984, 4.042, 22.922], [6.485, 2.569, 21.53], [1.231, 2.893, 23.345], [0.922, 10.417, 14.821], [6.486, 10.67, 19.159], [8.273, 1.168, 19.6], [8.5, 6.8, 19.63], [8.235, 8.143, 23.347], [5.123, 9.05, 19.254], [4.733, 10.584, 23.29], [0.695, 4.432, 16.54], [9.985, 7.825, 21.529], [8.24, 4.072, 19.239], [6.075, 0.282, 17.247], [8.232, 10.585, 23.294], [2.395, 2.233, 18.273], [8.235, 1.457, 21.819], [2.984, 9.292, 22.918], [7.375, 7.959, 15.763], [1.233, 8.146, 23.348], [5.083, 1.502, 19.723], [3.573, 3.706, 19.071], [6.486, 10.542, 21.334], [2.983, 7.818, 21.532], [2.55, 5.253, 16.993], [-0.427, 9.471, 17.5], [5.289, 3.214, 14.666], [4.2, 4.462, 16.11], [9.983, 2.576, 21.527], [9.95, 5.29, 19.173], [2.982, 0.314, 18.088], [6.485, 7.819, 21.53], [8.231, 5.334, 23.291], [9.989, 10.472, 19.228], [7.711, 6.165, 15.2], [1.298, 2.591, 16.69], [4.734, 2.892, 23.344], [2.98, 5.292, 21.338], [3.109, 9.535, 19.468], [1.132, 9.128, 19.442], [6.481, 5.293, 21.336], [2.983, 2.569, 21.53], [4.732, 5.334, 23.294], [2.982, 4.041, 22.921], [8.235, 2.893, 23.347], [1.231, 1.458, 21.816], [-0.0, 6.35, 17.407], [4.734, 8.144, 23.344], [6.484, 4.04, 22.919], [1.233, 5.336, 23.3], [7.142, 1.376, 15.007], [4.697, 6.24, 19.689], [1.982, 8.438, 15.924], [2.88, 5.555, 14.012], [5.047, 1.501, 13.109], [3.055, 7.709, 18.291], [4.995, 2.893, 13.348], [4.589, 3.845, 12.462], [8.226, 0.541, 14.937], [8.024, 7.9, 18.974], [9.433, 1.248, 14.67], [0.293, 1.052, 14.494], [8.165, 3.755, 17.883], [1.057, 2.052, 13.914], [2.221, 4.341, 14.467], [8.137, 9.685, 15.045], [5.268, 5.46, 17.368], [7.278, 7.673, 17.822], [7.799, 3.997, 14.704], [5.844, 3.939, 19.329]]}, "notes_on_the_results": {"known_limit": "Where our DFT code holds a lanthanide's 4f shell in the core, it uses pslibrary's PAW files with an added f projector. That projector was set by agreement with VASP, so a repeat in VASP isn't wholly independent. "}, "run_times": ["melt and quench of 2 cells with the learned potential PET-MAD, 64 runs (164 atoms): 3,337 to 7,454 s each on 4 vCPUs (AMD EPYC).", "r²SCAN relaxation in our DFT code, 128 runs (164 atoms): 127 to 736 s each on 16 vCPUs (AMD EPYC, Intel Xeon).", "HSE06 single point in our DFT code, 4 runs (164 atoms): 388 to 731 s each on 16 vCPUs (AMD EPYC, Intel Xeon)."]}